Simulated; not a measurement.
{"formula": "Sr7Sn3O2", "space_group": "Cmmm", "property": "electric field gradients and quadrupole couplings", "method": {"name": "r²SCAN", "program": "dft", "known_error": "In our tests on 74 crystals, 83 quadrupole couplings of various elements lay typically 10% from the measured ones, and within 25% four times in five, though small ones can be far off."}, "notes": ["The gradients are for atoms at rest. Vzz is the tensor's principal value of largest size. A coupling is the size of eQVzz/h, for the isotope's tabulated quadrupole moment Q (Stone, IAEA, INDC(NDS)-0833, 2021). A site's number counts its element's sites in the structure's order.", "Spin–orbit coupling is left out, which can move the gradients at and beside Sn. In our tests it moved some heavy elements' by next to nothing, and Bi's in Bi₂Se₃ by over half."], "values": {"sites": {"Sr1": {"Vzz_1e21_V_per_m2": -6.72, "asymmetry": 0.23, "isotope": "87Sr", "quadrupole_coupling_size_MHz": 49.6, "highest_NQR_line_MHz": 8.23}, "Sr2": {"Vzz_1e21_V_per_m2": 1.87, "asymmetry": 0.28, "isotope": "87Sr", "quadrupole_coupling_size_MHz": 13.8, "highest_NQR_line_MHz": 2.28}, "Sr3": {"Vzz_1e21_V_per_m2": -5.63, "asymmetry": 0.0, "isotope": "87Sr", "quadrupole_coupling_size_MHz": 41.5, "highest_NQR_line_MHz": 6.92}, "Sr4": {"Vzz_1e21_V_per_m2": -9.46, "asymmetry": 0.01, "isotope": "87Sr", "quadrupole_coupling_size_MHz": 69.8, "highest_NQR_line_MHz": 11.6}, "Sn1": {"Vzz_1e21_V_per_m2": 5.01, "asymmetry": 0.49}, "Sn2": {"Vzz_1e21_V_per_m2": 19.7, "asymmetry": 0.56}, "O": {"Vzz_1e21_V_per_m2": -1.33, "asymmetry": 0.33, "Vzz_axis": "along c (towards a neighbouring Sr)", "isotope": "17O", "quadrupole_coupling_size_MHz": 0.822, "highest_NQR_line_MHz": 0.242}}}, "structure": {"cell": {"a": 5.206, "b": 25.895, "c": 5.052}, "sites": [["Sr", "2a", 0, 0, 0], ["Sr", "4i", 0, 0.2011, 0], ["Sr", "4i", 0, 0.3995, 0], ["Sr", "4j", 0, 0.0983, 0.5], ["Sn", "2c", 0.5, 0, 0.5], ["Sn", "4j", 0, 0.3074, 0.5], ["O", "4i", 0, 0.0994, 0]], "relaxed_in": "r²SCAN", "starting_structure": "a calculated one from the Alexandria database"}, "ground_state": {"method": "r²SCAN", "program": "dft", "energy_above_hull_meV_per_atom": 99, "magnetic_order": "none"}, "notes_on_the_results": {"notes": ["By Löwdin's projections, O's p orbital along the axis of Vzz holds 1.69 electrons, and the two across it 1.66 each on average. These counts move charge from anions to cations, so they compare only between sites with like neighbours, and to about 0.03 electron. In our tests an imbalance of under 0.2 electron followed the gradient poorly.", "At Sr1, Sr2, Sr3, Sr4, Sn1 and Sn2, a coarser mesh of k-points may change the gradient by up to a quarter, or by 0.04 × 10²¹ V/m² where it is small."]}, "run_times": {"this_property": ["r²SCAN single point with electric field gradients, 2 runs (12 atoms): 15 s (256 k-points) and 17 s (560 k-points) on 16 vCPUs (AMD EPYC).", "r²SCAN single point (12 atoms, 256 k-points): 16 s on 16 vCPUs (AMD EPYC).", "Together these used 13 vCPU-minutes."]}}